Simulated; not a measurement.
{"formula": "Sr4CaTe5", "space_group": "I4/mmm", "property": "surface energy and band edges", "of": {"face": "(1 1 0)", "termination": "Sr4CaTe5, with Sr4CaTe5 at 3.31 Å beneath it as cut"}, "method": {"name": "r²SCAN+rVV10 on a slab, with HSE06 for the band edges that are marked so", "program": "dft", "known_error": "In our tests on ten faces, ionisation energies were on average 0.4 eV off in HSE06 and 0.8 in r²SCAN, and up to 1.1 and 1.7 too low (MgO), and seven faces' affinities 0.3 and 0.4 eV off on average, and up to 0.9 and 1.2; the surface energy is untested."}, "notes": ["The cut breaks 7.3 Sr–Te (3.31 Å) and 1.8 Ca–Te (3.31 Å) bonds per nm², for the two new faces together.", "The slab is bare and stoichiometric. A learned potential (PET-OMat) chose its cut and starting positions, from which r²SCAN+rVV10 relaxed it, with its middle held. A reconstruction may have been missed.", "The remaining notes are on the crystal's structure and ground state.", "The gap in r²SCAN+rVV10 is typically 20 to 30% too narrow, by our tests.", "With spin–orbit coupling a gap in r²SCAN+rVV10 is usually too narrow, so it needn't be nearer the real one than the gap without."], "values": {"surface_energy_J_per_m2": 0.42, "ionisation_energy_eV": 4.67, "electron_affinity_eV": 2.64, "ionisation_energy_hse06_eV": 4.86, "electron_affinity_hse06_eV": 2.46, "gap_at_face_eV": 2.03, "tensile_surface_stress_averaged_over_directions_N_per_m": 0.6, "outer_atoms_move_out_from_slab_middle_A": {"Sr": -0.05, "Te": {"least": -0.16, "greatest": 0.11}, "Ca": -0.32}}, "structure": {"cell": {"a": 4.676, "c": 33.005}, "sites": [["Sr", "4e", 0, 0, 0.199], ["Sr", "4e", 0, 0, 0.4011], ["Ca", "2a", 0, 0, 0], ["Te", "2b", 0, 0, 0.5], ["Te", "4e", 0, 0, 0.0974], ["Te", "4e", 0, 0, 0.3002]], "relaxed_in": "r²SCAN+rVV10", "starting_structure": "a calculated one from the Alexandria database", "slab": {"atoms": 60, "thickness_A": 19.8, "surface_cell": {"a": 6.61, "b": 16.83, "gamma": 101.3}}}, "ground_state": {"method": "r²SCAN+rVV10", "program": "dft", "energy_above_hull_meV_per_atom": 10, "magnetic_order": "none"}, "notes_on_the_results": {"notes": ["The values leave out spin–orbit coupling, which takes the crystal's gap from 2.03 to 1.76 eV, and can move both band edges."]}, "run_times": {"this_property": ["The learned potential PET-OMat, first guess at the structure, which DFT may not use (10 atoms): 11 s on 4 vCPUs (AMD EPYC).", "The learned potential PET-OMat, screening and relaxations of candidate slabs, 3 runs (at most 128 atoms): from 25 s (1 face) to 4.0 min (14 faces) on 16 vCPUs (AMD EPYC), summing to 5.7 min.", "r²SCAN+rVV10 relaxation in a fixed cell (10 atoms, 16 k-points, cell with vacuum, 4 steps): 22 s on 4 vCPUs (AMD EPYC).", "r²SCAN+rVV10 relaxation in a fixed cell, 7 runs (cell with vacuum): from 6 s (20 atoms, 16 k-points, 2 steps) to 2.0 min (120 atoms, 3 k-points, 4 steps) on 16 vCPUs (AMD EPYC), summing to 6.1 min.", "r²SCAN+rVV10 single point, 8 runs: from 8 s (10 atoms, 25 k-points, cell with vacuum) to 38 s (40 atoms, 2 k-points, cell with vacuum) on 4 vCPUs (AMD EPYC), summing to 2.3 min.", "r²SCAN+rVV10 single point, 8 runs (cell with vacuum): from 17 s (40 atoms, 2 k-points) to 2.7 min (120 atoms, 4 k-points) on 16 vCPUs, summing to 8.5 min.", "r²SCAN+rVV10 single point with band energies, 4 runs (cell with vacuum): from 15 s (20 atoms, 25 k-points, bands at 17 k-points) to 8.2 min (120 atoms, 4 k-points, bands at 10 k-points) on 16 vCPUs (AMD EPYC), summing to 14 min.", "r²SCAN+rVV10 single point with band energies (10 atoms, 25 k-points, bands at 1 k-point): 9 s on 4 vCPUs (AMD EPYC).", "HSE06 single point with band energies (10 atoms, 25 k-points, bands at 3 k-points): 15 s on 16 vCPUs (AMD EPYC).", "HSE06 single point, 4 runs (cell with vacuum): from 6 s (10 atoms, 9 k-points) to 8.3 min (80 atoms, 2 k-points) on 16 vCPUs, summing to 10 min.", "Together these used 12 vCPU-hours.", "These runs were for 4 cuts of its faces together."]}}